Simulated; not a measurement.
{"formula": "Rb3Li2UBr9", "space_group": "P-3m1", "property": "effective masses", "method": {"name": "r²SCAN+U without spin–orbit coupling or phonons, as the bare bands' conductivity masses, averaged over each edge's carriers at 300 K", "program": "The DFT code and BoltzTraP2 26.3.1"}, "notes": ["A carrier's mass is the harmonic mean over directions.", "The distance to the next band is the least at one k-point, among the states within 0.1 eV of the edge.", "A density-of-states mass is that of one band with both spins which would hold as many carriers.", "The moments are held in their order, which a real crystal may have lost at 300 K. Another order, even of nearly the same energy, can halve or double a heavy mass.", "These masses can depend strongly on the U, and with the same U two codes differed by a quarter in one of our tests. Real carriers in such a crystal may hop as small polarons, which are left out.", "In reality an actinide's 5f bands are much changed by spin–orbit coupling and by correlation, which are left out, so the figures for any edge that is made of them are only a rough guide.", "The remaining notes are on the crystal's structure and ground state.", "The ground state's moments on uranium are the spins alone, without the orbital moments that spin–orbit coupling brings. The real moments on uranium, and their order, may be quite different, or they may vanish.", "In our tests on UO₂, CeO₂ and CeF₃, the gap in r²SCAN+U was about 1 to 3 eV too narrow (against the measured gaps in Chen and Kaltsoyannis, J. Phys. Chem. C 126, 11426, 2022; Lukens et al., Chemical Science, 2023; and Itoh et al., Journal of Luminescence, 2009).", "With spin–orbit coupling a gap in r²SCAN+U is usually too narrow, so it needn't be nearer the real one than the gap without.", "r²SCAN+U can choose the wrong magnetic order, or give one to a crystal that really has none."], "caution": "Some of these results are doubtful; see the notes after them.", "values": {"electron_mass_mₑ": 7.4, "electron_masses_by_direction_mₑ": {"in the ab plane": 5.8, "along c": 17}, "electron_density_of_states_mass_mₑ": 5.8, "effective_density_of_conduction_states_at_300_K_per_cm3": 3.5e+20, "conduction_bottom_at": "M", "distance_to_the_next_conduction_band_of_its_spin_eV": 0.0, "distance_to_the_conduction_bottom_of_the_other_spin_eV": 1.03, "hole_mass_mₑ": 3.6, "hole_masses_by_direction_mₑ": {"in the ab plane": 2.8, "along c": 7.3}, "hole_density_of_states_mass_mₑ": 1.7, "effective_density_of_valence_states_at_300_K_per_cm3": 5.6e+19, "valence_top_at": "Γ", "distance_to_the_next_valence_band_of_its_spin_eV": 0.07, "distance_to_the_valence_top_of_the_other_spin_eV": 0.16}, "structure": {"cell": {"a": 7.743, "c": 9.768}, "sites": [["Rb", "1a", 0, 0, 0], ["Rb", "2d", "1/3", "2/3", 0.2816], ["Li", "2d", "1/3", "2/3", 0.8864], ["U", "1b", 0, 0, 0.5], ["Br", "3e", 0.5, 0, 0], ["Br", "6i", 0.1679, 0.8321, 0.6667]], "relaxed_in": "r²SCAN+U (U = 1 eV on uranium)", "starting_structure": "a calculated one from the Alexandria database"}, "ground_state": {"method": "r²SCAN+U", "program": "dft", "energy_above_hull_meV_per_atom": 31, "magnetic_order": "ferromagnetic", "kind_of_order_is_decided_in_this_method": false}, "notes_on_the_results": {"notes": ["The gap of these bands, 1.62 eV, is well under HSE06's, 2.89, so their edges may be other states than the real ones, or have other shapes.", "The remaining notes are on the crystal's structure and ground state.", "The magnetic order is undecided, since the lowest states are too close to rank with confidence. The spins lie 7.7 Å or more apart and hardly couple, so they would be paramagnetic at all but the lowest temperatures.", "The gap depends on the order: in r²SCAN+U and on the same k-points, another state, with opposed spins and no net moment, has a gap that is 0.10 eV wider."], "on_the_method": {"known_error": "We have no test on magnets or on bands as narrow as its electrons' and holes', whose masses depend strongly on the functional and the U, and whose real carriers often hop as small polarons."}}, "run_times": {"this_property": ["r²SCAN+U single point with band energies, 4 runs (15 atoms, 144 k-points, spin-polarised): from 54 s (bands at 20 k-points) to 1.9 min (bands at 320 k-points) on 16 vCPUs (Intel Xeon), summing to 5.8 min.", "BoltzTraP2, band interpolation and Boltzmann transport (15 atoms, 10 bands, 118 irreducible k-points): 5 s on 4 vCPUs (AMD EPYC).", "Together these used 93 vCPU-minutes."]}}